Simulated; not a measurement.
{"formula": "CuAuSn", "space_group": "I4/mmm", "property": "surface energy and work function", "of": {"face": "(1 1 0)", "terminations": ["Cu, with AuSn at 1.45 Å beneath it as cut", "AuSn, with Cu at 1.45 Å beneath it as cut"]}, "method": {"name": "r²SCAN on a slab", "program": "dft", "known_error": "In our r²SCAN tests, work functions were 0.2 eV too low on average and up to 0.7 (37 faces of 16 crystals), and five elements' mean surface energies within 21% of measurement; compounds' are untested."}, "notes": ["The surface stress is rough: in our test on one face of a metal, it went from 0.8 to 1.9 N/m with the mesh and the thickness.", "The cut breaks 10.7 Au–Sn (2.92 Å), 10.7 Cu–Au (2.66 Å), 10.7 Cu–Sn (2.86 Å) and 5.4 Cu–Cu (2.91 Å) bonds per nm², for the two new faces together.", "The slab's two sides differ, so its energy and stress are their means, and any pair of numbers is in the order of the terminations.", "The slab is bare and stoichiometric. A learned potential (PET-OMat) chose its cut and starting positions, from which r²SCAN relaxed it, with its middle held. A reconstruction may have been missed, and no other thickness was tried.", "The values leave out spin–orbit coupling."], "values": {"mean_surface_energy_J_per_m2": 0.82, "work_function_eV": [4.43, 4.44], "mean_tensile_surface_stress_averaged_over_directions_N_per_m": 0.4, "outer_atoms_move_out_from_slab_middle_A": [{"Cu": -0.43}, {"Au": -0.06, "Sn": 0.01}]}, "structure": {"cell": {"a": 4.109, "c": 12.839}, "sites": [["Cu", "4c", 0, 0.5, 0], ["Au", "4e", 0, 0, 0.1312], ["Sn", "4e", 0, 0, 0.3451]], "relaxed_in": "r²SCAN", "starting_structure": "a calculated one from the Materials Project", "slab": {"atoms": 30, "thickness_A": 14.5, "surface_cell": {"a": 5.81, "b": 7.05, "gamma": 114.4}}}, "ground_state": {"method": "r²SCAN", "program": "dft", "energy_above_hull_meV_per_atom": 24, "magnetic_order": "none"}, "notes_on_the_results": {"notes": ["Another cut of this face gives 0.77 J/m²."]}, "run_times": {"this_property": ["The learned potential PET-OMat, first guess at the structure, which DFT may not use (6 atoms): 13 s on 4 vCPUs (AMD EPYC).", "The learned potential PET-OMat, screening and relaxations of candidate slabs, 3 runs (at most 112 atoms): from 43 s (1 face) to 3.1 min (12 faces) on 16 vCPUs, summing to 4.8 min.", "r²SCAN relaxation in a fixed cell (12 atoms, 81 k-points, cell with vacuum, 4 steps): 13 s on 4 vCPUs (AMD EPYC 9R45).", "r²SCAN relaxation in a fixed cell, 4 runs (cell with vacuum, 5 steps): from 48 s (30 atoms, 49 k-points) to 2.1 min (48 atoms, 30 k-points) on 16 vCPUs (AMD EPYC), summing to 6.7 min.", "r²SCAN relaxation in a fixed cell (60 atoms, 21 k-points, cell with vacuum, 5 steps): 6 s on one H100 GPU.", "r²SCAN single point, 4 runs: from 39 s (12 atoms, 196 k-points, cell with vacuum) to 82 s (6 atoms, 1,904 k-points) on 4 vCPUs, summing to 4.0 min.", "r²SCAN single point, 7 runs: from 59 s (12 atoms, 952 k-points) to 3.7 min (60 atoms, 50 k-points, cell with vacuum) on 16 vCPUs, summing to 14 min.", "Together these used 7.2 vCPU-hours and 6 s of an H100.", "These runs were for 6 cuts of its faces together."]}}